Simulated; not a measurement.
{"formula": "TlH2PO3", "space_group": "Pna2_1", "property": "Seebeck coefficient against doping and temperature", "of": {"carriers": "holes"}, "method": {"name": "Boltzmann equation at a constant relaxation time, on HSE06's bands with spin–orbit coupling, as our own script fitted them to its levels and r²SCAN's", "program": "The DFT code and BoltzTraP2 26.3.1", "known_error": "In our only tests with gaps over 1 eV in r²SCAN, on three oxides and TiCoSb, whose gaps reach 2.2 eV, it fell short of all 14 measured coefficients, typically by a third. Our checks add no k-points between the lines that a note describes, so a value can occasionally be off by several times what they show, above all where many bands cross near an edge, as in a supercell."}, "notes": ["Each mass is that of one parabolic band with as many holes and the same conductivity or Seebeck coefficient.", "The values without an axis are for grains of all orientations side by side.", "While one sign of carrier conducts, the coefficient depends on how the relaxation time changes with energy, and not on its length. The second set of values has scattering in proportion to the density of states, which in doped crystals missed measurements by more, nearly always falling short, and sometimes had the wrong sign.", "The highest power factor is sought among the dopings of 10¹⁷ to 10²¹ per cm³ that give the coefficient the carriers' own sign, and leave the Fermi level within 0.5 eV of the gap.", "Doping only moves the Fermi level in the static crystal's bands, which is crude at 10²¹ per cm³. Phonon drag and polarons are left out, and whether the crystal can be so doped or so heated isn't calculated.", "The remaining notes are on the crystal's structure and ground state.", "The gap in r²SCAN is typically 20 to 30% too narrow, by our tests.", "With spin–orbit coupling a gap in r²SCAN is usually too narrow, so it needn't be nearer the real one than the gap without."], "structure": {"cell": {"a": 6.655, "b": 6.842, "c": 8.879}, "sites": [["Tl", "4a", 0.0079, 0.0556, 0], ["H", "4a", 0.0543, 0.3917, 0.3688], ["H", "4a", 0.2186, 0.6969, 0.2185], ["P", "4a", 0.0333, 0.5091, 0.747], ["O", "4a", 0.1334, 0.6535, 0.6438], ["O", "4a", 0.1491, 0.5885, 0.1606], ["O", "4a", 0.1671, 0.3507, 0.8133]], "relaxed_in": "r²SCAN", "starting_structure": "a calculated one from the Materials Cloud three-dimensional crystals database, as copied in the data set Massive Atomic Diversity"}, "values": {"net_doping_per_cm3": [1e+18, 1e+19, 1e+20, 1e+21], "seebeck_coefficient_microvolt_per_K": {"300 K": [655, 456, 258, 78], "600 K": [718, 519, 321, 127], "900 K": [749, 551, 352, 154]}, "seebeck_coefficient_with_scattering_by_density_of_states_microvolt_per_K": {"300 K": [641, 442, 244, 56], "600 K": [692, 493, 294, 96], "900 K": [721, 522, 324, 125]}, "seebeck_coefficient_by_axis_microvolt_per_K": {"a": {"300 K": [671, 473, 273, 87], "600 K": [734, 536, 337, 142], "900 K": [765, 567, 368, 168]}, "b": {"300 K": [664, 465, 266, 81], "600 K": [720, 521, 322, 122], "900 K": [746, 547, 348, 146]}, "c": {"300 K": [641, 442, 244, 68], "600 K": [703, 505, 307, 115], "900 K": [737, 538, 340, 143]}}, "conductivity_over_relaxation_time_1e18_per_ohm_m_s": {"300 K": [0.011, 0.11, 1.1, 12], "600 K": [0.011, 0.11, 1.1, 11], "900 K": [0.01, 0.1, 1.0, 9.7]}, "conductivity_over_relaxation_time_by_axis_1e18_per_ohm_m_s": {"a": {"300 K": [0.0098, 0.099, 1.0, 13], "600 K": [0.011, 0.12, 1.2, 12], "900 K": [0.012, 0.12, 1.2, 12]}, "b": {"300 K": [0.0071, 0.071, 0.73, 8.4], "600 K": [0.0076, 0.076, 0.77, 7.6], "900 K": [0.0071, 0.071, 0.7, 6.6]}, "c": {"300 K": [0.015, 0.15, 1.5, 14], "600 K": [0.014, 0.14, 1.4, 13], "900 K": [0.012, 0.12, 1.2, 11]}}, "fermi_level_below_the_valence_band_top_eV": {"300 K": [-0.14, -0.08, -0.01, 0.1], "600 K": [-0.32, -0.2, -0.08, 0.09], "900 K": [-0.52, -0.34, -0.16, 0.06]}, "conductivity_mass_in_electron_masses": {"300 K": [2.6, 2.6, 2.6, 2.4], "600 K": [2.5, 2.5, 2.5, 2.6], "900 K": [2.7, 2.7, 2.7, 2.9]}, "seebeck_mass_in_electron_masses": {"300 K": [3.5, 3.5, 3.4, 2.7], "600 K": [2.8, 2.8, 2.8, 2.4], "900 K": [2.4, 2.4, 2.4, 2.1]}, "highest_power_factor_over_relaxation_time_1e10_W_per_m_K2_s": {"300 K": 9.3, "600 K": 19, "900 K": 24}, "doping_at_that_power_factor_per_cm3": {"300 K": 3e+20, "600 K": 6e+20, "900 K": 7e+20}, "seebeck_coefficient_at_that_power_factor_microvolt_per_K": {"300 K": 155, "600 K": 168, "900 K": 184}, "gap_of_these_bands_eV": 4.63}, "ground_state": {"method": "r²SCAN", "program": "dft", "energy_above_hull_meV_per_atom": 9, "magnetic_order": "none"}, "notes_on_the_results": {"notes": ["The bands are r²SCAN's, corrected by a fit to HSE06's own levels at 35 k-points. Near the edges the fit misses a point that is left out of it by about 1 meV, on average.", "The bands have a gap of 4.63 eV, against a gap of 3.92 eV in r²SCAN with spin–orbit coupling.", "Within 0.3 eV of their top, the valence bands have maxima at Γ (one valley) and at the zone-boundary point k = (0, 0.5, 0.5) (one valley, 0.18 eV lower). Here k is in the reciprocal axes of the conventional cell. Valleys with a barrier of under 15 meV between them count as one. Where two bands cross, the interpolation can make the crossing look like a valley.", "The sums count the calculated bands' states within 1.2 eV of the band edges, with BoltzTraP2's limit on the Fermi function's argument (fd._FD_XMAX) set to 60. For the second set, our script finds the mean squared velocity at each energy in bins of 0.005 meV, on up to eight randomly shifted k-meshes.", "BoltzTraP2 interpolated the bands from 473 k-points that symmetry leaves distinct, and misses further points near the edges by about 1 meV. The crystal's lattice planes lie up to 8.9 Å apart, so each k-point near a band edge was put on a line of 12 across the zone, at right angles to those planes. As a check, the sums were repeated with lines of half as many, and with a Fourier series that is smoother from one line to the next, each time with other random shifts. That changes the given tables of Seebeck coefficients and conductivities by 3% or less, with a coefficient's size taken as at least 86 μV/K and at most 500."]}, "run_times": {"this_property": ["r²SCAN+SOC single point with band energies, 5 runs (28 atoms, 24 k-points): from 20 s (bands at 5 k-points) to 1.9 min (bands at 87 k-points) on 16 vCPUs (AMD EPYC), summing to 4.5 min.", "Gaussian-process model of a hybrid's correction to the bands, 3 runs: 2 to 3 s each on 4 vCPUs (AMD EPYC), summing to 7 s.", "HSE06+SOC single point with band energies, 2 runs (28 atoms, 8 k-points, light settings): 4.0 min (bands at 12 k-points) and 6.1 min (bands at 18 k-points) on 16 vCPUs (AMD EPYC).", "r²SCAN+SOC single point with band energies, 4 runs (28 atoms, 24 k-points): from 3.6 min (bands at 80 k-points) to 5.5 min (bands at 81 k-points) on 16 vCPUs (Intel Xeon), summing to 17 min.", "BoltzTraP2, band interpolation and Boltzmann transport, 3 runs (28 atoms, 16 bands): from 14 s (355 irreducible k-points) to 21 s (473 irreducible k-points) on 4 vCPUs (AMD EPYC), summing to 49 s.", "BoltzTraP2, band interpolation and search for valleys (28 atoms, 16 bands, 156 irreducible k-points): 3 s on 4 vCPUs (AMD EPYC).", "Together these used 8.4 vCPU-hours."]}}